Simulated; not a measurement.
{"material": "YNi₅ on GaN(000-1)", "family": "contacts to nitride semiconductors", "design": {"semiconductor": "GaN", "face": "(000-1)", "contact": "YNi5"}, "name": "YNi₅ on GaN(000-1)", "semiconductor": "GaN", "semiconductor_face": "(000-1)", "contact": "YNi5", "contact_structure": "relaxed from COD 1537724", "contact_space_group": "P6/mmm", "spin": "parallel moments", "terminating_element": null, "segregated_element": null, "method": "Periodic cells of alternating semiconductor and contact, each with two interfaces and its own orientation of the contact, which takes the strain. The learned potential PET-MAD chose each cell's endings and arrangement. Our DFT code then relaxed all but the semiconductor's middle in r²SCAN (PAW, 480 eV). A barrier joins r²SCAN's Fermi level to the bulk's HSE06 band edges through the electrostatic potential in that middle, with spin–orbit coupling in the valence edge. It is the named face's, and the interface energy is the mean of that face's and the opposite one's. The interface energy is against the bulk semiconductor and the strained contact, whose strain energy is the learned potential's, at the chemical potentials given, which are in the middle of any range that is left free, and against the pure element for any added atoms. That with no reservoir has each cell at the potentials that favour it least, of those that the two crystals allow. A relaxation has settled once its forces are under 0.12 eV/Å and the next step promises under 0.03 eV, or once they are under 0.35 eV/Å and two steps have gained under 0.03 eV.", "check_against_measurements": {"summary": "This method failed its comparison with measurements on such contacts. Against published electron barriers of 13 contacts on GaN and AlN, it was 1.16 eV off (root mean square), though studies of n-type and p-type layers differ by more than that among themselves. Within one study, the difference between two contacts was 1.00 eV off, which is worse than the 0.42 eV of predicting none. AlGaN₂, BN, most compounds and interface energies are unchecked. That comparison came before the search was made to favour stoichiometric faces, and a rerun of most of its cases was still worse than predicting none. The calculated gaps of GaN and AlN are 3.15 and 5.61 eV, against a measured 3.43 (Liu et al., MRS Proceedings) and 6.02 (Physical Review B 82, 075208, 2010). So these values are this method's, and aren't known to be a real contact's.", "properties": {}}, "notes": ["with one cell, the barrier is that of the arrangement found, and another search could give a different one", "on this polar face the barrier is rough, as the potential's slope in the semiconductor's middle is followed in a straight line to the face", "every interface is clean and at 0 K; the search lets the outer 3 to 4 Å of each crystal mix, which for a reactive metal can take up most or all of the contact, as that may be only 11 Å thick", "the search is short and can miss the lowest arrangement, and the barriers have no image lowering or band bending", "the k-mesh is shifted to leave out the zone's centre, so states at a band's very edge aren't sampled; a negative barrier means that the Fermi level lies in the band, and its size is rough", "VASP supplied the band edges' small steps from the k-mesh to the true extrema, and the spin–orbit shift", "in choosing the cells, any more or less N than a stoichiometric face has was priced at whichever end of the semiconductor's range of chemical potentials favours it least", "the learned potential has no spin; in r²SCAN the moments were set parallel and no other order was tried, though the real crystal may be antiferromagnetic or nonmagnetic", "the search could add or remove outer atoms, so the element that meets the contact needn't be the one that usually ends this face"], "electron_barrier_eV": 0.65, "hole_barrier_eV": 2.5, "hse06_band_gap_eV": 3.15, "interface_energy_J_per_m2": 1.23, "interface_energy_with_no_reservoir_J_per_m2": 1.86, "values_are": "means over the cells", "cells_without_a_result": 0, "barrier_standard_error_eV": 0.27, "barrier_standard_error_is": "from the 0.27 eV by which such a contact's cells usually scatter", "chemical_potentials_against_the_elements_eV": {"Ga": -0.65, "N": -0.65, "Y": -0.9, "Ni": -0.18}, "cells": [{"contact_face": "(0001)", "contact_strains_percent": [0.5, 0.5], "area_angstrom2": 61.6, "formula": "Ga63N63Ni43Y14", "electron_barrier_eV": 0.65, "hole_barrier_eV": 2.5, "interface_energy_J_per_m2": 1.23, "rough_electron_barrier_at_the_opposite_face_eV": 0.86, "k_mesh": [4, 4, 1], "largest_force_eV_per_angstrom": 0.08, "relaxation_settled": true, "thickest_mixed_layer_angstrom": 0.0, "contact_atoms": 57, "contact_atoms_over_3.6_angstrom_from_the_semiconductors": 45, "structure_from_the_learned_potential": {"lattice_angstrom": [[6.377, 5.523, 0.0], [-7.971, 2.761, 0.0], [-2.571, 1.161, 37.566]], "species": ["Ni", "Ni", "Ni", "Ni", "Ni", "Ni", "Ni", "Ni", "Ni", "Y", "Y", "Y", "Ni", "Ni", "Ni", "Y", "N", "Ga", "N", "N", "Ga", "Ga", "Ga", "Ga", "Ga", "N", "N", "N", "Ga", "N", "Ga", "N", "Ga", "Ga", "N", "N", "Ga", "Ga", "N", "N", "Ga", "N", "Ga", "N", "Ga", "Ga", "Ga", "Ga", "Ga", "Ga", "Ga", "N", "N", "N", "N", "N", "N", "N", "Ga", "Ga", "Ga", "Ga", "Ga", "Ga", "Ga", "N", "N", "N", "N", "N", "N", "N", "Ga", "Ga", "Ga", "Ga", "Ga", "Ga", "Ga", "N", "N", "N", "N", "N", "N", "N", "Ga", "Ga", "Ga", "Ga", "Ga", "Ga", "Ga", "N", "N", "N", "N", "N", "N", "N", "Ga", "Ga", "Ga", "Ga", "Ga", "Ga", "Ga", "N", "N", "N", "N", "N", "N", "N", "Ga", "Ga", "Ga", "Ga", "Ga", "Ga", "Ga", "N", "N", "N", "N", "N", "N", "N", "Ga", "Ga", "Ga", "Ga", "Ga", "Ga", "Ga", "N", "N", "N", "N", "N", "N", "N", "Y", "Y", "Ni", "Y", "Y", "Ni", "Ni", "Ni", "Ni", "Ni", "Ni", "Ni", "Ni", "Ni", "Y", "Y", "Y", "Ni", "Ni", "Ni", "Ni", "Ni", "Ni", "Ni", "Ni", "Ni", "Ni", "Ni", "Ni", "Ni", "Ni", "Ni", "Y", "Y", "Y", "Ni", "Ni", "Ni", "Ni", "Ni", "Ni"], "cartesian_positions_angstrom": [[-1.56, 8.106, -15.372], [-3.066, 3.416, -15.298], [2.502, 6.664, -15.242], [-2.411, 5.738, -15.224], [-0.7, 4.003, -15.148], [-5.528, 2.959, -15.264], [0.892, 2.123, -15.271], [1.679, 4.433, -15.149], [4.072, 4.837, -15.119], [-1.135, 1.598, -13.629], [-4.849, 5.091, -13.745], [-0.486, 6.564, -13.502], [-4.064, 2.524, -13.366], [-2.134, 4.156, -13.19], [0.577, 3.855, -13.061], [2.692, 5.565, -12.611], [-1.539, 0.936, -11.21], [-4.536, 2.803, -11.081], [3.457, 3.729, -10.22], [-1.301, 6.502, -11.264], [1.67, 2.928, -11.005], [-1.465, 2.978, -11.024], [0.239, 5.358, -10.9], [-2.985, 5.462, -11.09], [6.54, 5.563, -10.66], [-6.121, 3.82, -10.452], [1.787, 6.425, -10.18], [-3.02, 3.72, -10.103], [3.589, 5.653, -9.938], [0.092, 3.654, -10.007], [-6.21, 3.716, -8.457], [6.454, 5.459, -8.756], [1.624, 6.484, -8.187], [-3.05, 3.629, -8.188], [-3.08, 5.492, -7.489], [3.353, 5.527, -7.794], [0.061, 3.663, -8.113], [-1.527, 6.553, -7.847], [-4.734, 2.785, -7.565], [0.063, 5.548, -7.488], [3.301, 3.566, -8.199], [1.676, 2.708, -7.553], [-1.185, 0.781, -7.553], [-1.492, 2.705, -7.434], [-4.797, 2.782, -5.575], [-3.171, 5.512, -5.506], [-1.593, 2.796, -5.47], [0.024, 5.512, -5.494], [-0.037, -0.01, -5.528], [1.61, 2.715, -5.565], [3.19, 5.524, -5.457], [-6.385, 3.662, -4.889], [3.193, 3.682, -4.933], [-3.208, 3.686, -4.891], [-1.579, 6.415, -4.865], [-1.645, 0.952, -4.829], [0.038, 3.671, -4.895], [1.607, 6.457, -4.93], [-6.377, 3.682, -2.917], [3.188, 3.682, -2.917], [-3.188, 3.682, -2.917], [-1.594, 6.443, -2.917], [-1.594, 0.92, -2.917], [0.0, 3.682, -2.917], [1.594, 6.443, -2.917], [-4.783, 2.761, -2.277], [-3.188, 5.522, -2.277], [-1.594, 2.761, -2.277], [0.0, 5.522, -2.277], [0.0, 0.0, -2.277], [1.594, 2.761, -2.277], [3.188, 5.522, -2.277], [-4.783, 2.761, -0.32], [-3.188, 5.522, -0.32], [-1.594, 2.761, -0.32], [0.0, 5.522, -0.32], [0.0, 0.0, -0.32], [1.594, 2.761, -0.32], [3.188, 5.522, -0.32], [-6.377, 3.682, 0.32], [3.188, 3.682, 0.32], [-3.188, 3.682, 0.32], [-1.594, 6.443, 0.32], [-1.594, 0.92, 0.32], [0.0, 3.682, 0.32], [1.594, 6.443, 0.32], [-6.377, 3.682, 2.277], [3.188, 3.682, 2.277], [-3.188, 3.682, 2.277], [-1.594, 6.443, 2.277], [-1.594, 0.92, 2.277], [0.0, 3.682, 2.277], [1.594, 6.443, 2.277], [-4.783, 2.761, 2.917], [-3.188, 5.522, 2.917], [-1.594, 2.761, 2.917], [0.0, 5.522, 2.917], [0.0, 0.0, 2.917], [1.594, 2.761, 2.917], [3.188, 5.522, 2.917], [-4.779, 2.76, 4.866], [-3.19, 5.523, 4.863], [-1.596, 2.765, 4.864], [0.002, 5.525, 4.864], [-0.004, 0.003, 4.865], [1.598, 2.77, 4.865], [3.191, 5.526, 4.862], [-6.376, 3.686, 5.492], [3.194, 3.691, 5.518], [-3.188, 3.684, 5.518], [-1.596, 6.44, 5.506], [-1.599, 0.926, 5.517], [-0.002, 3.684, 5.51], [1.598, 6.438, 5.516], [-6.376, 3.686, 7.425], [-0.004, 3.685, 7.45], [-1.609, 6.431, 7.445], [-1.603, 0.932, 7.461], [3.21, 3.705, 7.463], [1.606, 6.43, 7.462], [-3.192, 3.687, 7.465], [-1.596, 8.281, 8.051], [1.605, 2.776, 8.064], [-4.796, 2.752, 8.07], [-0.003, 5.524, 8.101], [-1.59, 2.77, 8.126], [-3.197, 5.52, 8.13], [3.2, 5.535, 8.168], [-1.576, 8.245, 9.962], [1.654, 2.791, 9.974], [-4.844, 2.753, 9.992], [-0.058, 5.56, 10.023], [-1.633, 2.8, 10.069], [-3.202, 5.474, 10.099], [3.256, 5.584, 10.141], [-6.402, 3.704, 10.675], [-3.25, 3.629, 10.714], [-1.623, 6.447, 10.718], [0.042, 3.701, 10.792], [3.182, 3.717, 10.798], [-1.49, 0.933, 10.814], [1.593, 6.467, 10.804], [0.126, 1.847, 12.255], [1.249, 4.984, 12.525], [3.148, 2.95, 12.575], [-3.946, 2.907, 12.824], [-2.442, 6.996, 12.834], [-6.51, 2.318, 14.479], [-5.729, 4.626, 14.495], [-2.484, 0.962, 14.503], [-1.63, 3.238, 14.521], [-3.312, 5.049, 14.517], [3.093, 4.206, 14.567], [-0.853, 5.527, 14.565], [-0.151, 1.277, 14.717], [1.542, 6.176, 14.73], [0.712, 3.713, 16.451], [-4.079, 2.801, 16.541], [-2.5, 7.379, 16.548], [-1.513, 1.896, 16.498], [0.087, 6.526, 16.505], [-4.64, 5.531, 16.47], [-6.664, 3.653, 16.494], [2.91, 5.555, 16.504], [-1.956, 4.624, 16.459], [-5.676, 4.629, 18.44], [-2.497, 0.951, 18.473], [-0.9, 5.548, 18.443], [-0.101, 1.408, 18.393], [1.486, 6.005, 18.403], [-3.286, 5.094, 18.418], [-1.693, 3.269, 18.435], [-6.476, 2.316, 18.48], [3.082, 4.164, 18.422], [0.695, 3.689, 20.257], [-4.091, 2.792, 20.3], [-2.492, 7.407, 20.339], [-1.388, 1.909, 20.361], [0.199, 6.401, 20.424], [-4.564, 5.575, 20.384], [-6.766, 3.717, 20.37], [2.743, 5.508, 20.384], [-1.98, 4.681, 20.409]]}, "structure_relaxed_in_r2scan": {"lattice_angstrom": [[6.377, 5.523, 0.0], [-7.971, 2.761, 0.0], [-2.487, 1.165, 37.505]], "species": ["Ni", "Ni", "Ni", "Ni", "Ni", "Ni", "Ni", "Ni", "Ni", "Y", "Y", "Y", "Ni", "Ni", "Ni", "Y", "N", "Ga", "N", "N", "Ga", "Ga", "Ga", "Ga", "Ga", "N", "N", "N", "Ga", "N", "Ga", "N", "Ga", "Ga", "N", "N", "Ga", "Ga", "N", "N", "Ga", "N", "Ga", "N", "Ga", "Ga", "Ga", "Ga", "Ga", "Ga", "Ga", "N", "N", "N", "N", "N", "N", "N", "Ga", "Ga", "Ga", "Ga", "Ga", "Ga", "Ga", "N", "N", "N", "N", "N", "N", "N", "Ga", "Ga", "Ga", "Ga", "Ga", "Ga", "Ga", "N", "N", "N", "N", "N", "N", "N", "Ga", "Ga", "Ga", "Ga", "Ga", "Ga", "Ga", "N", "N", "N", "N", "N", "N", "N", "Ga", "Ga", "Ga", "Ga", "Ga", "Ga", "Ga", "N", "N", "N", "N", "N", "N", "N", "Ga", "Ga", "Ga", "Ga", "Ga", "Ga", "Ga", "N", "N", "N", "N", "N", "N", "N", "Ga", "Ga", "Ga", "Ga", "Ga", "Ga", "Ga", "N", "N", "N", "N", "N", "N", "N", "Y", "Y", "Ni", "Y", "Y", "Ni", "Ni", "Ni", "Ni", "Ni", "Ni", "Ni", "Ni", "Ni", "Y", "Y", "Y", "Ni", "Ni", "Ni", "Ni", "Ni", "Ni", "Ni", "Ni", "Ni", "Ni", "Ni", "Ni", "Ni", "Ni", "Ni", "Y", "Y", "Y", "Ni", "Ni", "Ni", "Ni", "Ni", "Ni"], "cartesian_positions_angstrom": [[-1.652, 8.127, -15.377], [-3.158, 3.442, -15.138], [2.394, 6.697, -15.141], [-2.514, 5.758, -15.125], [-0.82, 4.012, -15.049], [-5.608, 3.002, -15.16], [0.807, 2.15, -15.176], [1.561, 4.447, -15.058], [3.957, 4.855, -15.081], [-1.188, 1.547, -13.582], [-4.896, 5.147, -13.581], [-0.697, 6.748, -13.412], [-4.138, 2.571, -13.192], [-2.183, 4.221, -13.007], [0.401, 3.828, -12.938], [2.339, 5.58, -12.586], [-1.5, 0.996, -10.052], [-4.728, 2.776, -10.876], [3.242, 3.63, -10.113], [-1.548, 6.441, -10.118], [1.51, 2.797, -10.847], [-1.612, 2.871, -10.796], [-0.013, 5.381, -10.756], [-3.089, 5.444, -10.893], [6.404, 5.548, -10.94], [-6.334, 3.694, -10.143], [1.631, 6.394, -10.092], [-3.192, 3.674, -10.0], [3.316, 5.505, -9.906], [-0.009, 3.639, -9.935], [-6.338, 3.677, -8.2], [6.441, 5.509, -7.472], [1.545, 6.481, -8.095], [-3.153, 3.666, -8.106], [-3.136, 5.509, -7.452], [3.233, 5.511, -7.599], [0.029, 3.684, -8.051], [-1.573, 6.44, -8.173], [-4.766, 2.769, -7.46], [0.009, 5.533, -7.445], [3.223, 3.551, -8.097], [1.619, 2.73, -7.446], [-1.448, 0.997, -8.062], [-1.565, 2.78, -7.398], [-4.77, 2.765, -5.515], [-3.159, 5.522, -5.508], [-1.581, 2.764, -5.474], [0.014, 5.525, -5.502], [0.034, -0.009, -5.52], [1.614, 2.746, -5.502], [3.211, 5.516, -5.549], [-6.36, 3.675, -4.859], [3.208, 3.687, -4.886], [-3.18, 3.685, -4.86], [-1.574, 6.444, -4.862], [-1.578, 0.906, -4.885], [0.023, 3.682, -4.862], [1.624, 6.438, -4.887], [-6.377, 3.682, -2.917], [3.188, 3.682, -2.917], [-3.188, 3.682, -2.917], [-1.594, 6.443, -2.917], [-1.594, 0.92, -2.917], [0.0, 3.682, -2.917], [1.594, 6.443, -2.917], [-4.783, 2.761, -2.277], [-3.188, 5.522, -2.277], [-1.594, 2.761, -2.277], [0.0, 5.522, -2.277], [0.0, 0.0, -2.277], [1.594, 2.761, -2.277], [3.188, 5.522, -2.277], [-4.783, 2.761, -0.32], [-3.188, 5.522, -0.32], [-1.594, 2.761, -0.32], [0.0, 5.522, -0.32], [0.0, 0.0, -0.32], [1.594, 2.761, -0.32], [3.188, 5.522, -0.32], [-6.377, 3.682, 0.32], [3.188, 3.682, 0.32], [-3.188, 3.682, 0.32], [-1.594, 6.443, 0.32], [-1.594, 0.92, 0.32], [0.0, 3.682, 0.32], [1.594, 6.443, 0.32], [-6.377, 3.682, 2.277], [3.188, 3.682, 2.277], [-3.188, 3.682, 2.277], [-1.594, 6.443, 2.277], [-1.594, 0.92, 2.277], [0.0, 3.682, 2.277], [1.594, 6.443, 2.277], [-4.783, 2.761, 2.917], [-3.188, 5.522, 2.917], [-1.594, 2.761, 2.917], [0.0, 5.522, 2.917], [0.0, 0.0, 2.917], [1.594, 2.761, 2.917], [3.188, 5.522, 2.917], [-4.774, 2.746, 4.87], [-3.186, 5.509, 4.868], [-1.592, 2.752, 4.868], [0.006, 5.511, 4.867], [0.001, -0.009, 4.869], [1.603, 2.757, 4.87], [3.196, 5.513, 4.866], [-6.37, 3.673, 5.49], [3.2, 3.678, 5.515], [-3.182, 3.669, 5.515], [-1.59, 6.427, 5.499], [-1.593, 0.914, 5.514], [0.002, 3.67, 5.506], [1.602, 6.424, 5.512], [-6.365, 3.662, 7.432], [0.003, 3.658, 7.454], [-1.6, 6.409, 7.444], [-1.593, 0.908, 7.469], [3.221, 3.682, 7.471], [1.618, 6.408, 7.466], [-3.181, 3.659, 7.473], [-1.584, 8.256, 8.043], [1.614, 2.752, 8.055], [-4.786, 2.727, 8.069], [0.006, 5.5, 8.088], [-1.578, 2.743, 8.127], [-3.182, 5.492, 8.119], [3.211, 5.512, 8.161], [-1.558, 8.213, 9.969], [1.67, 2.764, 9.978], [-4.828, 2.713, 10.007], [-0.047, 5.522, 10.015], [-1.618, 2.752, 10.092], [-3.177, 5.433, 10.104], [3.259, 5.544, 10.158], [-6.385, 3.677, 10.659], [-3.234, 3.588, 10.711], [-1.607, 6.414, 10.721], [0.055, 3.667, 10.775], [3.218, 3.669, 10.75], [-1.467, 0.886, 10.81], [1.592, 6.418, 10.784], [0.179, 1.843, 12.274], [1.117, 5.033, 12.573], [3.081, 3.016, 12.556], [-3.976, 2.968, 12.86], [-2.492, 7.042, 12.817], [-6.531, 2.364, 14.489], [-5.742, 4.668, 14.499], [-2.503, 1.004, 14.524], [-1.652, 3.282, 14.525], [-3.337, 5.109, 14.524], [3.062, 4.255, 14.562], [-0.896, 5.593, 14.58], [-0.166, 1.327, 14.734], [1.524, 6.226, 14.743], [0.684, 3.755, 16.468], [-4.101, 2.842, 16.576], [-2.526, 7.419, 16.578], [-1.523, 1.938, 16.514], [0.068, 6.568, 16.521], [-4.662, 5.578, 16.472], [-6.685, 3.697, 16.503], [2.876, 5.58, 16.52], [-1.985, 4.659, 16.463], [-5.694, 4.667, 18.457], [-2.515, 0.987, 18.499], [-0.923, 5.582, 18.463], [-0.112, 1.444, 18.423], [1.463, 6.05, 18.43], [-3.31, 5.127, 18.446], [-1.71, 3.309, 18.451], [-6.502, 2.358, 18.504], [3.062, 4.193, 18.439], [0.673, 3.732, 20.307], [-4.104, 2.82, 20.328], [-2.516, 7.444, 20.385], [-1.37, 1.969, 20.38], [0.14, 6.458, 20.457], [-4.596, 5.593, 20.422], [-6.75, 3.762, 20.417], [2.712, 5.498, 20.394], [-2.019, 4.719, 20.437]]}}], "notes_on_the_results": {"notes": ["the search could add or remove atoms at the chemical potentials given, as if from a reservoir, and the interface energy includes what that gained; had the two crystals been their only source, with pure elements left over, the same cells would give 1.86 J/m², or less if those elements reacted in turn"]}, "run_times": ["structure search with the learned potential PET-MAD (183 atoms): 801 s on 16 vCPUs (AMD EPYC).", "r²SCAN relaxation in our DFT code (183 atoms): 1,010 s on 16 vCPUs (Intel Xeon).", "r²SCAN single point in our DFT code (183 atoms): 1,663 s on 60 vCPUs (AMD EPYC)."]}